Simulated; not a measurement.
{"formula": "CsBF4", "space_group": "Pnma", "property": "large polarons", "method": {"name": "r²SCAN, by Fröhlich's model and Feynman's solution of it, from the band masses, the Born charges and the vibrations at Γ", "program": "dft", "known_error": "In our tests on six simple semiconductors and halides, the electrons' coupling lay within 20% of the value that follows from measurements in five (listed by Devreese, arXiv:cond-mat/0004497) and was half of it in CuCl (whose measured phonon we took from memory), and holes, edges of d or f bands and compounds of Pb, Bi or Po weren't tested."}, "notes": ["Masses are in electron masses, at the polar phonons' energy from each band edge, and α is the Fröhlich coupling. The model leaves out short-range forces, which can trap a carrier whatever its α.", "Here k is in the reciprocal vectors of the cell that is given.", "The remaining notes are on the crystal's structure and ground state.", "The gap of a halide in r²SCAN is typically 25 to 35% too narrow, by our tests."], "caution": "Some of these results are doubtful; see the notes after them.", "values": {"electron_frohlich_coupling": 6.37, "electron_polaron_binding_meV": null, "electron_polaron_mass_m_e": null, "hole_frohlich_coupling": null, "hole_polaron_binding_meV": null, "hole_polaron_mass_m_e": null, "mean_longitudinal_polar_phonon_meV": 24}, "structure": {"cell": {"a": 9.73, "b": 5.702, "c": 7.653}, "sites": [["Cs", "4c", 0.1967, 0.25, 0.1559], ["B", "4c", 0.0406, 0.25, 0.7047], ["F", "4c", 0.1237, 0.25, 0.556], ["F", "4c", 0.4013, 0.25, 0.8405], ["F", "8d", 0.0693, 0.0494, 0.806]], "relaxed_in": "r²SCAN", "starting_structure": "a measured one from the Crystallography Open Database"}, "ground_state": {"method": "r²SCAN", "program": "dft", "energy_above_hull_meV_per_atom": 0, "magnetic_order": "none"}, "notes_on_the_results": {"notes": ["ε∞ is 1.88 and ε₀ is 4.76, and 1/ε∞ − 1/ε₀, as a mean over directions, is 0.320. The longitudinal polar modes that screen most lie between 8 and 139 meV. One mean stands for them only roughly.", "Electrons, at Γ: the conductivity mass is 0.55, and α uses ⟨√m⟩² = 0.55. Summed over the polar modes, α is 6.37, and with a mean phonon of 24 meV the length √(ħ/2mω) is 17.1 Å. The polaron is bound by 173 meV, and its mass is 4.9. The polaron's binding and mass count as no value, since so strongly coupled a carrier may well trap itself and hop, which a large polaron's model doesn't describe.", "Holes, at a point near k = (0, 0.33, 0): the conductivity mass is 16, and α uses ⟨√m⟩² = 15. Summed over the polar modes, α is 33.24, and with a mean phonon of 24 meV the length √(ħ/2mω) is 3.3 Å. The polaron is bound by 2870 meV, and its mass is 380000. By direction and band, the masses run from about 8.6 to 30 or more, so one mass stands for them only roughly. The polaron's binding and mass are unsure, since so strongly coupled a carrier may well trap itself and hop, which a large polaron's model doesn't describe. Many carriers would lie further from the edge than the band was followed, so the conductivity mass and the polaron's mass are rough. None of these numbers for the holes counts as a value, since in some directions their band turns back short of the energy at which its mass is fitted, so that the fitted masses jump from one direction to the next.", "Each band within 0.12 eV of an edge is calculated out to 0.4 Å⁻¹ from it, and interpolated smoothly between the calculated directions. The conductivity mass is from the carriers' mean squared speed in those bands, by Boltzmann's weights. Their kT is set to two fifths of the phonons' energy, so that a parabolic band's current would be carried at that energy.", "For the coupling and the range of masses, a band is taken as a parabola in each direction, which understates α and the polaron's mass where it flattens further out. Where it doesn't reach the phonons' energy, the parabola is fitted where it comes nearest to that, and is rough. In the coupling, a split-off band counts by its Boltzmann factor at 300 K, or is left out if it's over 0.04 eV away and flat in some direction. A polaron's mass is the conductivity mass times the factor that Feynman's whole solution gives for the ellipsoid that best fits its band.", "The lowest vibration at Γ, at 20 cm⁻¹, is too near zero to tell whether the crystal would distort.", "The remaining notes are on the crystal's structure and ground state.", "Learned potentials relaxed some other structures of this formula and put them higher, and DFT didn't calculate them, so one may still be lower."]}, "run_times": {"this_property": ["r²SCAN DFPT Γ-point phonons, permittivity and Born charges with their ground state (24 atoms, 24 k-points, further k-points of its own for the field's response): 32 s on 16 vCPUs (AMD EPYC).", "r²SCAN single point with band energies, 2 runs (24 atoms, 24 k-points): 7 s (bands at 56 k-points) and 13 s (bands at 99 k-points) on 16 vCPUs (AMD EPYC).", "r²SCAN single point with band energies (24 atoms, 24 k-points, bands at 1 k-point): 9 s on 4 vCPUs (AMD EPYC).", "Together these used 14 vCPU-minutes."]}}